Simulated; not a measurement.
{"formula": "Ti2PtC", "space_group": "R-3m", "property": "Bader charges", "method": {"name": "r²SCAN, with Bader's analysis of the density", "program": "our DFT code", "known_error": "In our tests on over 100 crystals, our DFT code's and VASP's mean charges of an element differed by 0.01 e in the median, and by about 0.3 e at most, in perchlorates, where our DFT code's match a calculation with all the electrons."}, "notes": ["A Bader charge is not an oxidation state: in a salt it's usually smaller, and in an alloy it also counts how the atoms share the space.", "Our own script averages the atoms' charges, and gives any maximum of the density on a bond between two like atoms of a non-metal or metalloid to those atoms.", "Electrons between the atoms, as in an electride, count as an atom's unless the density has a maximum there.", "The values leave out spin–orbit coupling."], "values": {"mean_charges_e": {"Ti": 1.6, "Pt": -1.22, "C": -1.98}, "mean_basin_volumes_Å3": {"Ti": 8.9, "Pt": 22.2, "C": 12.3}}, "structure": {"cell": {"a": 2.994, "c": 20.214}, "sites": [["Ti", "6c", 0, 0, 0.2261], ["Pt", "3a", 0, 0, 0], ["C", "3b", 0, 0, 0.5]], "relaxed_in": "r²SCAN", "starting_structure": "a calculated one from the Alexandria database"}, "ground_state": {"method": "r²SCAN", "program": "our DFT code", "energy_above_hull_meV_per_atom": 90, "magnetic_order": "none"}, "run_times": {"this_property": ["Our DFT code, r²SCAN single point with Bader charges (4 atoms, 5,324 k-points): 20 s on 4 vCPUs (AMD EPYC)."]}}